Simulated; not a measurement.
{"formula": "LaNI", "space_group": "C2/m", "property": "one free layer's structure and bands, and the energy to peel it off the crystal", "method": {"name": "r²SCAN+rVV10, with HSE06 for the gap that is marked so", "program": "dft", "known_error": "In our tests its exfoliation energies lay within the wide scatter of measurements for three crystals and 35% under the one measurement for a fourth, the gaps of 11 monolayers were on average a fifth narrower than tunnelling spectra give on a substrate (which itself narrows them), and the ionisation energies of three dichalcogenides were within 0.15 eV of the usual values on a substrate, so that with the narrow gaps their affinities came out 0.4 to 0.6 eV too large, while wide-gap BN's ionisation energy was 1.5 eV too small. Those tests were all without HSE06."}, "notes": ["Here k is in the reciprocal vectors of the layer's cell.", "The layer's other figures leave out spin–orbit coupling.", "The shortest contact between the crystal's layers is I–I.", "The layer was relaxed with about 14 Å of vacuum between its images, keeping its symmetry, and wasn't tested for distortions or unstable vibrations. Its cell is converged to about 0.3% by its stress, with any steps made between relaxations in fixed cells.", "The space group and the ground state are the bulk crystal's, as are the sizes of the errors in the later notes, though their warnings about the method hold for the layer too."], "caution": "Some of these results are doubtful; see the notes after them.", "values": {"exfoliation_energy_meV_per_Å2": 14.7, "exfoliation_energy_meV_per_atom": 37, "layer_band_gap_eV": 0.86, "layer_gap_is_direct": false, "layer_least_direct_gap_eV": 0.96, "layer_valence_top_at": "a point near k = (0.37, 0.1)", "layer_conduction_bottom_at": "k = (0, 0.5)", "layer_band_gap_hse06_eV": 1.31, "layer_band_gap_with_spin_orbit_eV": 0.85, "layer_ionisation_energy_eV": 5.28, "layer_electron_affinity_eV": 4.43, "layer_magnetic_order": "none", "layer_thickness_between_outermost_nuclei_Å": 7.11, "layer_strain_when_freed_percent": 0.0, "layer_spacing_in_the_crystal_Å": 10.52, "shortest_contact_between_layers_Å": 4.19}, "structure": {"free_layer": {"layer_group_in_its_standard_setting": "c2/m11", "cell": {"a": 3.951, "b": 4.302, "gamma": 117.34}, "columns": ["element", "x", "y", "height_Å"], "atoms": [["La", 0.1371, 0.2743, -1.326], ["La", 0.8629, 0.7257, 1.326], ["N", 0.4154, 0.8308, -0.27], ["N", 0.5846, 0.1692, 0.27], ["I", 0.8099, 0.6199, -3.555], ["I", 0.1901, 0.3801, 3.555]], "relaxed_in": "r²SCAN+rVV10"}, "bulk_crystal": {"cell": {"a": 7.643, "b": 3.951, "c": 10.77, "beta": 102.38}, "sites": [["La", "4i", 0.0991, 0, 0.374], ["N", "4i", 0.4077, 0, 0.4743], ["I", "4i", 0.2919, 0, 0.8376]], "relaxed_in": "r²SCAN+rVV10", "starting_structure": "a calculated one from the Alexandria database"}}, "ground_state": {"method": "r²SCAN+rVV10", "program": "dft", "energy_above_hull_meV_per_atom": 36, "magnetic_order": "none"}, "notes_on_the_results": {"notes": ["Where the edges lie is less sure than the gap, since other valleys may come close.", "In HSE06, by the DFT code, at the same positions and without spin–orbit coupling, the layer's gap is 1.31 eV, indirect by 0.10 eV. The crystal's gap in HSE06 is 1.26 eV.", "In the DFT code's r²SCAN+rVV10, the layer's gap is 0.85 eV with spin–orbit coupling and 0.86 eV without.", "The remaining notes are on the crystal's structure and ground state.", "At its size, the gap in r²SCAN+rVV10 is typically 20 to 40% too narrow, by our tests, and can be under half the real one."]}, "run_times": {"this_property": ["r²SCAN+rVV10 single point, 7 runs (6 atoms): from 9 s (40 k-points, cell with vacuum) to 28 s (256 k-points) on 4 vCPUs, summing to 1.9 min.", "r²SCAN+rVV10 single point (6 atoms, 256 k-points): 12 s on 16 vCPUs (Intel Xeon).", "r²SCAN+rVV10 relaxation in a fixed cell, 3 runs (6 atoms, 64 k-points, cell with vacuum): from 6 s (4 steps) to 8 s (6 steps) on 16 vCPUs (Intel Xeon), summing to 22 s.", "r²SCAN+rVV10 single point with band energies, 2 runs (6 atoms, 64 k-points, bands at 123 k-points, cell with vacuum): 9 to 26 s each on 16 vCPUs (Intel Xeon).", "r²SCAN+rVV10 single point with band energies, 2 runs (6 atoms, 64 k-points, bands at 52 k-points, cell with vacuum): 19 to 27 s each on 4 vCPUs (Intel Xeon).", "HSE06 single point with band energies, 2 runs (6 atoms, bands at 3 k-points): 16 s (98 k-points) and 27 s (60 k-points, cell with vacuum) on 16 vCPUs (Intel Xeon).", "r²SCAN+rVV10+SOC single point with band energies (6 atoms, 40 k-points, bands at 11 k-points, cell with vacuum): 7 s on 16 vCPUs (AMD EPYC).", "Together these used 43 vCPU-minutes."]}}